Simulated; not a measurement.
{"formula": "CdZn3Te4", "space_group": "P-43m", "property": "spin–orbit splittings at the band edges", "method": {"name": "r²SCAN with spin–orbit coupling", "program": "dft", "known_error": "In our tests on 11 semiconductors with no atom heavier than tellurium, r²SCAN's split-off energies were typically 5% under the measured ones (in Carrier and Wei, arXiv:cond-mat/0403409), while its gaps are usually too narrow, and its spin splittings have had only one test against measurement (Sakano et al., arXiv:1205.3005)."}, "notes": ["The bands, and so the gap, were made self-consistent with spin–orbit coupling, with no atom moved.", "The remaining notes are on the crystal's structure and ground state.", "The gap in r²SCAN+rVV10 is typically 20 to 30% too narrow, by our tests.", "With spin–orbit coupling a gap in r²SCAN+rVV10 is usually too narrow, so it needn't be nearer the real one than the gap without."], "structure": {"cell": {"a": 6.192}, "sites": [["Cd", "1a", 0, 0, 0], ["Zn", "3c", 0, 0.5, 0.5], ["Te", "4e", 0.2598, 0.2598, 0.2598]], "relaxed_in": "r²SCAN+rVV10", "starting_structure": "an ordered model of a disordered alloy, made by putting other elements into a structure from the Materials Project or the Crystallography Open Database and relaxing it with the learned potential PET-OMat"}, "values": {"r²SCAN_gap_without_the_coupling_eV": 1.6, "r²SCAN_gap_with_the_coupling_eV": 1.34, "valence_top_at": "Γ", "conduction_bottom_at": "Γ", "valence_split_off_energy_eV": 0.85, "valence_spin_splitting_meV": 0, "conduction_spin_splitting_meV": 0, "conduction_spin_splitting_coefficient_α_eV_Å": "under 0.05"}, "ground_state": {"method": "r²SCAN+rVV10", "program": "dft", "energy_above_hull_meV_per_atom": 11, "magnetic_order": "none"}, "notes_on_the_results": {"notes": ["Without the coupling, the valence edge at Γ is a threefold level. With it, the edge there is fourfold, counting spins, and a twofold level lies 855 meV lower, which is the split-off energy.", "Without the coupling, the conduction edge isn't a threefold level that lies clear of the other bands, so it gets no split-off energy.", "Spins at the valence edge: the band's two branches lie within 1 meV of each other. At Γ the level is fourfold, or nearly, so no one linear coefficient describes it.", "Spins at the conduction edge: the band's two branches lie within 1 meV of each other. Near Γ they have no splitting that is linear in k, or one with a coefficient under 0.05 eV Å."]}, "run_times": {"this_property": ["r²SCAN single point, 2 runs (8 atoms): 6 s (54 k-points) and 10 s (256 k-points) on 4 vCPUs (AMD EPYC).", "r²SCAN single point with band energies, 2 runs (8 atoms, 54 k-points): 9 s (bands at 8 k-points) and 10 s (bands at 19 k-points) on 4 vCPUs (AMD EPYC).", "r²SCAN+SOC single point with band energies (8 atoms, 54 k-points, with a search for the band edges over many further k-points): 23 s on 16 vCPUs (AMD EPYC).", "Together these used 8.5 vCPU-minutes."]}}